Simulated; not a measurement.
{"property": "capture of carriers at a defect's level", "host": "rock-salt MgO", "formula": "MgO", "space_group": "Fm-3m", "defect": "Au on a site of Mg", "symbol": "Au_Mg", "level": "(+2/+1)", "series": ["Capture at the levels of Au_Mg in rock-salt MgO", "Capture at the (+2/+1) level of Au_Mg in rock-salt MgO, alone and with a neighbouring defect", "Capture at the (+2/+1) level of defects on a site of Mg in rock-salt MgO", "Capture at the (+2/+1) level of Au on a cation's site, in several hosts"], "method": "Every value is calculated by DFT, and not measured, in our plane-wave PAW DFT code. Each is under its method's name: the screened hybrid HSE06; DD-r²SCAN, which is r²SCAN with a share of 1/ε∞ = 0.333 of unscreened exact exchange; the middle-range hybrid HISS; or plain r²SCAN, whose gap is too narrow. The cell has 160 sites, on r²SCAN's lattice, with one mean-value k-point and smooth cutoffs centred on 510 eV (HSE06 and HISS) and 540 eV (DD-r²SCAN and r²SCAN). Each charge's start came from a search of many sites, shapes and spins in r²SCAN and HSE06. HSE06 relaxed those starts. To find two states that a downhill path joins, one charge's structure is then given the other charge and relaxed. Each method relaxed both states at those spins, and followed each along the line through the minima, with closed shells kept unpolarised. Lower electronic states were searched for at both minima's structures, and not at the other points. The points take a looser SCF tolerance than the default, which moved a test's energy by under 0.2 meV. Where the carrier leaves its orbital on the defect, the difference of the two curves is extended as a straight line. Levels have Kumagai and Oba's correction (Phys. Rev. B 89, 195205), and count from that method's own band edges. The ions beyond the cell are added, as a second vibration that a point charge displaces, to the relaxation energies, Huang–Rhys factors, light, barriers and cross-sections. Cross-sections follow Alkauskas, Yan and Van de Walle (Phys. Rev. B 90, 075202), on each method's anharmonic curves. All take HSE06's electron–phonon coupling with the bands within 26 meV of the edge, uncorrected for the cell's charge, and a point charge's Sommerfeld factor at HSE06's harmonic mean mass. That analysis is by our own code. There is no spin–orbit coupling, dispersion term, vibrational entropy or narrowing of the gap by vibrations.", "lab_check": {"result": "This kind missed most of the marks that were set before it was compared with measurements. Only its levels passed. The figures are HSE06's, mostly for Si, Ge and GaN, and no gate oxide or silicon nitride was checked.", "levels": "Passed in HSE06 and DD-r²SCAN, and missed in the other two. 55 of 57 were found, and missed by 0.13 eV on average (10% of the gap), and by up to 0.67. DD-r²SCAN's missed by 0.13, HISS's by 0.18 and r²SCAN's by 0.28. Differences within a host missed by 0.14 eV, which is 90% of their mean size, though those over 0.2 eV had the right sign in 93% of pairs. The only three in oxides (Ga₂O₃ and ZnO) were all about 0.4 eV too shallow (34 to 71% of their depth). HSE06's gaps of GaN and AlN are 8% too narrow, and the other hybrids' 5 to 16% too wide. Oxides' gaps may be further off.", "relaxation_energies": "Missed. 20 were too large by 0.17 eV on average (53% of the measured mean), as an offset and not a factor, and the other hybrids' were larger still. In GaN about 0.07 eV of that comes from how the measured ones are defined. Changes within a host were good to 28%, and those over 0.1 eV had the right sign in 96% of pairs. Ten phonon energies were 37% too low, largely as they leave out the ions beyond the cell.", "light": "Missed. All 16 energies were too low, by 0.45 eV on average (17%; DD-r²SCAN's missed by 12% and HISS's by 11%) and by up to 1.3 in ZnO, though changes over 0.2 eV within a host all had the right sign. Ten widths in GaN were within 11% on average, but their order was unreliable.", "cross_sections": "Missed badly. 30 of 44 got a value. The 16 that release under three times their relaxation energy were off by a median factor of 10, and by up to 10⁵. The other 14 were off by a median factor of about 6,000, and by up to 10¹⁰ or more, nearly all too low, as were all 7 at attractive centres.", "barriers": "Missed. The cross-sections' own had a value for only 11, which missed by 0.02 eV on average, or as much as their size. Of the 16 classical barriers on the curves, 8 were under 0.1 eV, and the rest were 0.12 to 2.3 eV. So a high barrier or a small cross-section here doesn't show that the real capture is slow."}, "known_error": "A random sample, of 69 levels of 25 defects, was repeated in HSE06 in a cell about twice as large, at one k-point. In gaps over 2 eV the levels moved by 0.3% of the gap on average, the relaxation energies by 1.5% of their mean and the barriers by 5% of theirs. In narrower gaps those were 1.3%, 7% and 27%, the last mostly in a few cases. Cross-sections typically moved under twofold, but at worst by over 10⁵ (in Ge). By the later, fuller set of those repeats, about one in nine distances between the minima, and one in seven Huang–Rhys factors, moved by 10% or more. Searching 26 crossings in all coordinates changed their barriers by about 20% of their mean, and lowered 5 by over 0.1 eV. In a small cell, VASP's HSE06 repeated 172 sums of the two relaxation energies to 0.3% of their mean in the wider gaps, and to 0.5% in the narrower. In one more it ended in another electronic state, and was 55% higher. A barrier that rests on an extended curve is rough. Searching 47 defects again, with three times the random moves, found a state that was over 0.1 eV lower at 5 of their 154 stable charges (3%), all in oxides.", "definitions": "Q is the mass-weighted distance along the straight line from the higher charge's minimum (x = 0) to the lower's (x = 1). A charge's relaxation energy is its energy at the other's structure above its own minimum. Its phonon energy is from the cell's curvature along Q about that minimum, and its Huang–Rhys factor counts the phonons in its relaxation. A barrier on the curves is the least classical energy at which the two states meet, with the carrier at its band's edge. Tunnelling or a crossing off the line can make a real activation energy far lower, and a repulsive centre's field adds to it. Marcus's is (released − λ)²/4λ, for the mean relaxation energy λ, where the two are within twofold. A capture is inverted if it releases more than the final charge's relaxation energy. Light's energies are vertical ones, between the level and that band's edge. They're given where they lie in the gap and both charges keep the carrier on the defect, and don't show that it glows. A width is at half height, for a Gaussian. It takes one vibration along the line for all those in the cell, and so is narrower than they would give wherever soft and stiff ones both take part. A cross-section is for direct capture by many phonons alone, into one final structure, and is the coefficient over √(3kT/m), with the density-of-states mass. It leaves out capture through excited or hydrogen-like states, other vibrations, Auger capture and light, so a real one can be far larger. The carrier is taken to be in its band, though many oxides trap holes by themselves. A host's atom between the sites, with an empty site beside it, has sometimes just swung aside by about 1 Å, with its bonds whole. A small v is a vacancy.", "notes_with_values_in_HSE06_unless_they_name_another_method": ["Some of these results are doubtful; see the notes after them."], "band_gap_eV": {"HSE06": 6.54, "DD-r²SCAN": 8.62, "HISS": 7.81, "r²SCAN": 5.69}, "level_above_valence_band_eV": {"HSE06": 1.37, "DD-r²SCAN": 2.17, "HISS": 1.84, "r²SCAN": 0.68}, "distance_between_the_minima_u½Å": {"HSE06": 1.53, "DD-r²SCAN": 1.58, "HISS": 1.57, "r²SCAN": 1.46}, "longest_move_of_an_atom_Å": {"HSE06": 0.15, "DD-r²SCAN": 0.16, "HISS": 0.16, "r²SCAN": 0.14}, "part_of_each_relaxation_energy_from_ions_beyond_the_cell_eV": 0.42, "states": [{"charge": 2, "net_spin_μB": 1, "structure_in_HSE06": "One Au lies on a 6-fold site of Mg, with 6 O at 2.02 to 2.21 Å.", "relaxation_energy_eV": {"HSE06": 1.42, "DD-r²SCAN": 1.56, "HISS": 1.58, "r²SCAN": 1.17}, "phonon_energy_meV": {"HSE06": 65, "DD-r²SCAN": 67, "HISS": 68, "r²SCAN": 61}, "Huang_Rhys_factor": {"HSE06": 20.0, "DD-r²SCAN": 22.0, "HISS": 22.0, "r²SCAN": 17.0}}, {"charge": 1, "net_spin_μB": 2, "structure_in_HSE06": "One Au lies on a 6-fold site of Mg, with 6 O at 2.17 Å.", "relaxation_energy_eV": {"HSE06": 1.61, "DD-r²SCAN": 1.73, "HISS": 1.75, "r²SCAN": 1.45}, "phonon_energy_meV": {"HSE06": 62, "DD-r²SCAN": 63, "HISS": 64, "r²SCAN": 61}, "Huang_Rhys_factor": {"HSE06": 24.0, "DD-r²SCAN": 25.0, "HISS": 25.0, "r²SCAN": 22.0}}], "electron_capture": {"reaction": "Au_Mg(+2) + e⁻ → Au_Mg(+1)", "centre": "attractive", "energy_released_eV": {"HSE06": 5.17, "DD-r²SCAN": 6.45, "HISS": 5.97, "r²SCAN": 5.01}, "barrier_on_the_curves_eV": {"DD-r²SCAN": "over 2.5"}, "Marcus's_barrier_eV": {"HSE06": 2.22, "DD-r²SCAN": "over 2.5", "HISS": "over 2.5", "r²SCAN": "over 2.5"}, "emitted_light_eV": {"HSE06": 3.57, "DD-r²SCAN": 4.72, "HISS": 4.22, "r²SCAN": 3.56}, "its_width_at_0_K_eV": {"HSE06": 0.83, "DD-r²SCAN": 0.86, "HISS": 0.87, "r²SCAN": 0.79}, "absorbed_light_that_frees_the_carrier_eV": {"DD-r²SCAN": 8.01, "HISS": 7.55}, "doubts_on_the_cross_section": "In HSE06 the capture releases over three times its relaxation energy, where one vibration gives far too little, and other routes usually take over. The coupling is that of one of several orbitals of nearly the same energy, so the carrier's own may differ. An attractive centre often captures much faster through its hydrogen-like states.", "direct_multiphonon_cross_section_at_300_K_cm²": {"HSE06": "under 1e-24", "DD-r²SCAN": "under 1e-24", "HISS": "under 1e-24", "r²SCAN": "under 1e-24"}}, "hole_capture": {"reaction": "Au_Mg(+1) + h⁺ → Au_Mg(+2)", "centre": "repulsive", "energy_released_eV": {"HSE06": 1.37, "DD-r²SCAN": 2.17, "HISS": 1.84, "r²SCAN": 0.68}, "barrier_rests_on_an_extended_curve_in": "DD-r²SCAN, HISS and r²SCAN", "barrier_on_the_curves_eV": {"HSE06": 0.0, "DD-r²SCAN": 0.07, "HISS": 0.01, "r²SCAN": 0.07}, "Marcus's_barrier_eV": {"HSE06": 0.0, "DD-r²SCAN": 0.04, "HISS": 0.0, "r²SCAN": 0.08}, "emitted_light_eV": {"DD-r²SCAN": 0.61, "HISS": 0.26}, "absorbed_light_that_frees_the_carrier_eV": {"HSE06": 2.97, "DD-r²SCAN": 3.9, "HISS": 3.59, "r²SCAN": 2.13}, "doubts_on_the_cross_section": "The coupling along the line is very weak, as it is where symmetry forbids it, so other vibrations, or a band just past the edge, may carry the capture.", "direct_multiphonon_cross_section_at_300_K_cm²": {"HSE06": 5e-22, "DD-r²SCAN": 1.4e-22, "HISS": 4.1e-22, "r²SCAN": 5.9e-23}, "its_range_among_the_hybrids_in_decades": 0.6, "in_HSE06": {"coupling_eV_per_u½Å": 0.0003, "coupling_taken_at": "Au_Mg(+2)", "Sommerfeld_factor_at_300_K": 0.0013, "coefficient_at_300_K_cm³_per_s": 3.9e-15, "cross_section_cm²": {"150 K": 7.2e-23, "450 K": 1.1e-21}, "its_activation_energy_near_300_K_eV": 0.06}}, "agreement_between_methods": {"the_level_lies": {"in the gap's lower half": "HSE06, DD-r²SCAN, HISS and r²SCAN"}, "the_lower_barrier_on_the_curves_is": {"the hole's": "HSE06, DD-r²SCAN, HISS and r²SCAN"}, "the_electron's_capture_is": {"inverted": "HSE06, DD-r²SCAN, HISS and r²SCAN"}, "the_hole's_capture_is": {"not inverted": "HSE06 and r²SCAN", "inverted": "DD-r²SCAN and HISS"}, "range_of_λ_among_the_hybrids_as_percent_of_its_mean": 10}, "atoms_in_HSE06": {"orbital_that_takes_the_carrier": "By Löwdin's projections at x = 0.5 and one k-point, which can make like atoms differ, it has 37% on Au1 (mostly d), 14% on O4 (mostly p), 14% on O3 (mostly p), 14% on O1 (mostly p) and 14% on O2 (mostly p), and 1% on the half of the atoms that is furthest from the defect.", "bonds_and_near_distances_that_change_most_Å_from_+2_to_+1": ["Mg4–O3 2.263 → 2.086", "Mg1–O2 2.263 → 2.086", "Mg2–O4 2.263 → 2.086", "O1–Mg3 2.263 → 2.086", "O2–Au1 2.016 → 2.170", "O3–Au1 2.017 → 2.170"], "columns": "atom | place at x = 0, in Å from the defect's middle | move to x = 1, in Å | moments at x = 0 and 1, in μB | Bader charges likewise", "nearest_atoms": ["Au1 | 0.00 0.00 0.00 | 0.00 0.00 0.00 | 0.38 0.90 | 1.38 1.09", "O1 | 2.02 0.00 0.00 | 0.15 0.00 0.00 | 0.03 0.16 | -1.39 -1.51", "O2 | -2.02 0.00 0.00 | -0.15 0.00 0.00 | 0.03 0.16 | -1.39 -1.51", "O3 | 0.00 0.00 2.02 | 0.00 0.00 0.15 | 0.03 0.16 | -1.39 -1.51", "O4 | 0.00 0.00 -2.02 | 0.00 0.00 -0.15 | 0.03 0.16 | -1.39 -1.51", "O5 | 0.00 -2.21 0.00 | 0.00 0.04 0.00 | 0.23 0.16 | -1.48 -1.51", "O6 | 0.00 2.21 0.00 | 0.00 -0.04 0.00 | 0.23 0.16 | -1.48 -1.51", "Mg1 | -4.28 0.00 0.00 | 0.02 0.00 0.00 | 0.00 0.01 | 1.74 1.74", "Mg2 | 0.00 0.00 -4.28 | 0.00 0.00 0.02 | 0.00 0.01 | 1.74 1.74", "Mg3 | 4.28 0.00 0.00 | -0.02 0.00 0.00 | 0.00 0.01 | 1.74 1.74", "Mg4 | 0.00 0.00 4.28 | 0.00 0.00 -0.02 | 0.00 0.01 | 1.74 1.74"]}, "curves_in_HSE06": {"columns": "x | Q in u½Å | the cell's energy in eV above its own minimum, of Au_Mg(+2) | of Au_Mg(+1). Brackets mark a point that the curve leaves out, as one charge's electrons are changing their state there or before it, and a dash one that wasn't obtained.", "points": ["-1.30 | -2.00 | 2.633 | 7.430", "-0.99 | -1.52 | 1.428 | 5.353", "-0.68 | -1.04 | 0.625 | 3.642", "-0.36 | -0.55 | 0.160 | 2.275", "0.00 | 0.00 | 0.000 | 1.186", "0.25 | 0.38 | 0.071 | 0.650", "0.50 | 0.77 | 0.271 | 0.282", "0.75 | 1.15 | 0.584 | 0.069", "1.00 | 1.53 | 0.996 | 0.000", "1.35 | 2.08 | (1.399) | 0.134", "1.75 | 2.69 | – | 0.599", "2.15 | 3.29 | – | 1.409", "2.55 | 3.91 | – | 2.621"]}, "host_crystal": {"primitive_cell_Å": ["2.1019 -2.1019 0.0000", "-2.1019 0.0000 -2.1019", "2.1019 2.1019 0.0000"], "supercell_matrix": [[1, 4, 5], [-1, -2, 3], [3, -2, -1]], "nearest_image_Å": 12.6, "means_over_directions_in_r²SCAN": {"optical_permittivity": 3.01, "static_permittivity": 9.8, "mean_longitudinal_optical_phonon_meV": 89}, "masses_of_one_band_and_valley_in_HSE06": {"electron": {"density_of_states": 0.36, "harmonic_mean": 0.36}, "hole": {"density_of_states": 2.3, "harmonic_mean": 0.86}}}, "notes_on_the_results": {"notes_with_values_in_HSE06_unless_they_name_another_method": ["In the search for starts Au_Mg(+1) had another spin within 0.1 eV, so its spin is undecided.", "At the other charge's structure Au_Mg(+1) has a lower electronic state than the one whose values are given: by 0.13 eV in DD-r²SCAN (net spin 0 μB) and 0.26 eV in HISS (net spin 0 μB).", "In r²SCAN the carrier changes its orbital on the defect between the minima. The curves keep to one orbital, so barriers beyond that change are less sure."]}, "run_times": ["HSE06 relaxation and search for lower electronic states in our DFT code, 3 runs (160 atoms): 20 to 24 s each on one H100.", "HSE06 in our DFT code: both charges' relaxations, the points of both curves, and the searches for lower electronic states (160 atoms): 385 s on one H100.", "HSE06 relaxation of the perfect supercell, and band edges in the primitive cell, in our DFT code (160 atoms): 14 s on one H200.", "HSE06 electron–phonon couplings with the band edges in our DFT code (160 atoms): 136 s on one H100.", "DD-r²SCAN in our DFT code: both charges' relaxations, the points of both curves, and the searches for lower electronic states (160 atoms): 272 s on one H100.", "DD-r²SCAN relaxation of the perfect supercell, and band edges in the primitive cell, in our DFT code (160 atoms): 20 s on one H200.", "HISS in our DFT code: both charges' relaxations, the points of both curves, and the searches for lower electronic states (160 atoms): 278 s on one H100.", "HISS relaxation of the perfect supercell, and band edges in the primitive cell, in our DFT code (160 atoms): 35 s on one H200.", "r²SCAN in our DFT code: both charges' relaxations, the points of both curves, and the searches for lower electronic states (160 atoms): 984 s on 32 vCPUs (AMD EPYC 9755).", "r²SCAN relaxation of the perfect supercell, and band edges in the primitive cell, in our DFT code (160 atoms): 13 s on 32 vCPUs (AMD EPYC)."]}